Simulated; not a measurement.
{"step": "SiBr* → Br* + Si*", "face": "Mo₃Si(110)", "about": "Part of a network of reactions for the thermal atomic layer deposition of Mo3Si on itself. The slab was cut from the crystal at rev-vdW-DF2's lattice (a = 4.891 Å), and is 6.7 Å thick, with its lowest 44% of atoms held and Si outermost. In rev-vdW-DF2 it had the lowest surface energy of 15 endings of 5 low-index faces that aren't polar, each in its smallest cell, at chemical potentials midway between those of the film's equilibria with its two neighbouring solids. In rev-vdW-DF2's tests of this slab with Cl, CO and an adatom, a finer k-mesh than the energies' moved an energy of adsorption by up to 0.008 eV (0.5%), a wider cell (where the site was the same) by 0.005 eV (0.3%), and more held layers by 0.05 eV (3.1%), where the percentages are of those energies' mean size.", "method": "Plane-wave PAW DFT in our DFT code. rev-vdW-DF2 made the structures and vibrations, from starts that learned potentials proposed, and r²SCAN+rVV10, optB88-vdW and RPBE are single points on those structures. optB88-vdW is close kin to rev-vdW-DF2, so their agreement shows little, and RPBE has no dispersion, so it binds large fragments too weakly. A star marks what is adsorbed. Each fragment is alone in its cell on a clean face, where a film that grows is crowded and rough. Energies are electronic, with no zero-point energy unless they say so. The slab is Mo48Si24, with its lowest 32 atoms held, in a cell of 1.35 nm² by 22.5 Å, with a dipole correction. Its k-mesh is 2×2 shifted for structures and 3×3 shifted for energies, which are extrapolated from a Gaussian smearing of 0.2 eV. Each energy had a search for lower electronic states. rev-vdW-DF2's also tested for a magnet, and the other methods have spin only where it found one. Wavenumbers are with the slab held still, so by the reduced mass the stretch of a bond to one of its atoms is too low, by up to about half where that atom is much the lighter. Reactants and products are each at their lowest found, and apart, from runs that aren't among those timed here. Atoms count as bonded within 1.22 times the sum of their covalent radii plus 0.1 Å, and hollows of different stacking aren't told apart.", "search": "The learned potential PET-MAD began 18 scans and 40 guesses with the bonds half made, and refined the lowest, which it also tried at 24 other places. Another learned potential climbed from 32 copies of the lowest tops. DFT tried 2 of the lowest paths, and a lower one may exist. Moves between sites and conformers are taken to be faster than the step. One calculator jumped between all these structures, which is the likely cause of any warning on its trajectory's energy.", "known_errors": ["Against 15 barriers of small molecules on Ru, Rh, Ir and NiAl, derived from measurements (three are those of functionals that match molecular beams, one of them RPBE), the mean absolute error was 0.41 eV (46% of the mean size) in rev-vdW-DF2, 0.50 (55%) in r²SCAN+rVV10, 0.35 (39%) in optB88-vdW and 0.16 (18%) in RPBE. On average rev-vdW-DF2 put the 7 from the gas 0.56 eV (77%) too low, the 5 splittings on the surface 0.29 eV (31%) too low and the 3 recombinations 0.28 eV (22%) too high. In rev-vdW-DF2, 29 differences between them of over 0.2 eV (0.87 on average) were 58% off, and 86% had the right sign. So rev-vdW-DF2 missed our pass mark (0.2 eV and 25%, with differences under 50% off and 85% right in sign). RPBE met it. Trends between faces are barely tested. No measured case had a halogen, a precursor or a large ligand, or was on Mo or a silicide.", "A random 162 steps were searched again on PET-MAD alone, about three times as hard and from another seed. In rev-vdW-DF2 its top was over 0.1 eV lower (about 14% of a typical barrier) in 24, and that much higher in 11. Only 10 of the lower ones were converged saddles that lead to the products, and those were at most 0.5 eV lower.", "As a test of the program alone, VASP made r²SCAN+rVV10 single points on the same structures for 1099 steps of smaller fragments without spin. Its barriers differed from our DFT code's by a mean 0.004 eV (0.6% of their mean size), and by at most 0.03."], "outcome": "The top is a saddle that was converged on DFT's forces, with a negative curvature along its mode. DFT relaxations from its two sides gave the structures before and after it. Those could stop at 0.05 eV/Å, so either may be a shelf and no true minimum. The saddle's mode hardly changes the reacting Si–Br distance, so it's mainly another motion, such as a turn, a slide or an approach to the slab.", "top_above_the_reactants_eV": {"rev-vdW-DF2": 0.19, "r²SCAN+rVV10": 0.3, "optB88-vdW": 0.22, "RPBE": 0.42, "range": "0.23 eV, 81% of their mean size (0.11 eV without RPBE)"}, "reaction_energy_eV": {"rev-vdW-DF2": -0.27, "r²SCAN+rVV10": -0.21, "optB88-vdW": -0.2, "RPBE": 0.01, "range": "0.28 eV, 162% of their mean size (0.07 eV without RPBE)", "signs": "too near zero to tell"}, "rates": {"about": "By transition-state theory, at kT/h over the highest in free energy of the top and the two sides, with no tunnelling, diffusion or count of equivalent paths. Where two fragments meet, a constant is per site, and is to be multiplied by both coverages. The adsorbate's atoms vibrate harmonically on a rigid slab, with imaginary modes and those under 50 cm⁻¹ raised to that, which understates the entropy of what is loosely bound.", "°C": [200, 300, 400], "forward": {"rev-vdW-DF2_zero_point_change_to_the_top_eV": -0.02, "rev-vdW-DF2_prefactor_over_the_top_at_300_°C_per_s": "2.9e+12", "log10_rate_constant_per_s": {"rev-vdW-DF2": [10.6, 10.9, 11.2], "r²SCAN+rVV10": [9.4, 10.0, 10.4], "optB88-vdW": [10.3, 10.7, 11.0], "RPBE": [8.2, 8.9, 9.5], "range": [2.4, 2.0, 1.7], "range_without_RPBE": [1.2, 0.9, 0.8]}}, "backward": {"rev-vdW-DF2_zero_point_change_to_the_top_eV": 0.0, "rev-vdW-DF2_prefactor_over_the_top_at_300_°C_per_s": "1.9e+12", "log10_rate_constant_per_s": {"rev-vdW-DF2": [7.5, 8.3, 8.9], "r²SCAN+rVV10": [6.9, 7.9, 8.5], "optB88-vdW": [7.8, 8.6, 9.2], "RPBE": [7.9, 8.7, 9.2], "range": [1.0, 0.8, 0.7], "range_without_RPBE": [0.9, 0.7, 0.7]}}}, "in_rev-vdW-DF2": {"apart": {"SiBr*": "Si to 2 Mo and 2 Si", "Br*": "Br to 1 Mo and 1 Si", "Si*": "Si to 3 Mo and 1 Si"}, "along_the_path": {"before": {"eV_against_the_top_on_the_structures_mesh": -0.04, "parting_Si1–Br2_Å": 2.37, "bonded": "Si to 3 Mo and 2 Si"}, "top": {"eV_against_the_top_on_the_structures_mesh": 0.0, "parting_Si1–Br2_Å": 2.46, "bonded": "Si to 3 Mo and 2 Si"}, "after": {"eV_against_the_top_on_the_structures_mesh": -0.44, "parting_Si1–Br2_Å": 4.17, "bonded": "Si to 3 Mo and 2 Si; Br to 1 Mo and 1 Si"}}, "at_the_top": {"bonds_to_the_slab_Å": {"Si1–Si(s)": [2.39, 2.69], "Si1–Mo(s)": [2.58, 2.72, 3.1]}, "own_bonds_Å": {"Si1–Br2": 2.46}, "bader_charge_e": -0.31, "bader_charges_e": {"Si1": 0.24, "Br2": -0.55}, "work_function_eV": {"clean": 4.7, "with_it": 5.01}, "d_band_centre_of_the_bonded_atoms_when_clean_eV": -0.36, "largest_move_of_a_slab_atom_Å": 0.13, "wavenumbers_cm-1": "29i 48 84 172 255 278", "structure_Å": "Si1 0.00 0.00 0.99; Br2 2.02 -0.30 2.36; Mo(s) -1.18 1.26 -1.59; Mo(s) 0.85 -0.14 -1.59; Mo(s) -1.55 -1.42 -0.51; Si(s) 0.81 2.05 0.08; Si(s) 0.83 -2.36 -0.01"}}, "run_times": ["a search for a fragment's poses with the learned potential PET-MAD (74 atoms): 130 s on 16 vCPUs (AMD EPYC).", "a search for a step's saddles with the learned potential PET-MAD (74 atoms): 429 s on 16 vCPUs (AMD EPYC).", "rev-vdW-DF2 search for a saddle and its ends in our DFT code, with the learned potential PET-MAD choosing the steps, 2 runs (74 atoms): 509 to 1,050 s each on 16 vCPUs (AMD EPYC).", "rev-vdW-DF2 relaxation of a slab in our DFT code (72 atoms): 31 s on 16 vCPUs (AMD EPYC).", "rev-vdW-DF2 single point on a slab in our DFT code, with a search for lower electronic states, 3 runs (72 to 74 atoms): 19 to 402 s each on 16 vCPUs (AMD EPYC).", "r²SCAN+rVV10 single point on a slab in our DFT code, with a search for lower electronic states, 2 runs (72 to 74 atoms): 95 to 177 s each on 16 vCPUs (AMD EPYC).", "optB88-vdW single point on a slab in our DFT code, with a search for lower electronic states, 2 runs (72 to 74 atoms): 30 to 68 s each on 16 vCPUs (AMD EPYC).", "RPBE single point on a slab in our DFT code, with a search for lower electronic states, 2 runs (72 to 74 atoms): 38 to 39 s each on 16 vCPUs (AMD EPYC).", "searches for saddles and their ends with a learned potential, and not DFT (74 atoms): 15 s on one shared H100.", "rev-vdW-DF2 force constants of an adsorbate by finite differences in our DFT code (74 atoms): 212 s on 16 vCPUs (AMD EPYC)."]}